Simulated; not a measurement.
{"formula": "MgZnSe2", "space_group": "P-4m2", "property": "electronic permittivity and Born charges", "method": {"name": "HSE06 perturbation theory, with the ions held, on the structure from r²SCAN+rVV10", "program": "dft", "known_error": "In our tests of HSE06 on 19 crystals without moments, the electronic permittivity was typically 2% from the measured one, and at worst 35% too low."}, "notes": ["The indices and the reflectance, at normal incidence, hold well below the gap and above the vibrations, and the polarisability is by Clausius and Mossotti's relation. A single permittivity is a mean over directions, and the single index and the reflectance follow from the mean electronic permittivity. The principal indices are listed lowest first, and the birefringence is their spread.", "Tensors have x along a and y in the plane of a and b, and a Born tensor is that of the atom at its site's listed position, with a row for each direction of the field.", "The structure's stability wasn't tested in HSE06.", "The remaining notes are on the crystal's structure and ground state.", "The gap in r²SCAN+rVV10 is typically 20 to 30% too narrow, by our tests."], "caution": "The crystal's structure or ground state is in some doubt; see the notes after the results.", "values": {"electronic_permittivity": 5.07, "refractive_index": 2.25, "principal_refractive_indices": [2.236, 2.259, 2.259], "birefringence": 0.024, "reflectance_below_the_gap": 0.148, "electronic_polarisability_Å3_per_formula_unit": 13.3, "electronic_permittivity_tensor": [[5.1, 0, 0], [0, 5.1, 0], [0, 0, 5.0]], "born_charges_e": [{"site": "Mg", "mean": 1.9, "tensor": [[1.77, 0, 0], [0, 1.77, 0], [0, 0, 2.16]]}, {"site": "Zn", "mean": 2.03, "tensor": [[2.16, 0, 0], [0, 2.16, 0], [0, 0, 1.78]]}, {"site": "Se", "mean": -1.96, "tensor": [[-2.19, 0, 0], [0, -1.74, 0], [0, 0, -1.97]]}]}, "structure": {"cell": {"a": 4.08, "c": 5.817}, "sites": [["Mg", "1a", 0, 0, 0], ["Zn", "1c", 0.5, 0.5, 0.5], ["Se", "2g", 0, 0.5, 0.2629]], "relaxed_in": "r²SCAN+rVV10", "starting_structure": "an ordered model of a disordered alloy, made by putting other elements into a structure from the Materials Project or the Crystallography Open Database and relaxing it with the learned potential PET-OMat"}, "ground_state": {"method": "r²SCAN+rVV10", "program": "dft", "energy_above_hull_meV_per_atom": 30, "magnetic_order": "none"}, "notes_on_the_results": {"notes": ["The remaining notes are on the crystal's structure and ground state.", "Another structure of this formula, one from Alexandria in space group Pna2_1, lies 6 meV per atom below the crystal."]}, "run_times": {"this_property": ["HSE06 single point (4 atoms, 75 k-points): 8 s on 16 vCPUs (AMD EPYC).", "HSE06 DFPT permittivity and Born charges with their ground state (4 atoms, 75 k-points, 384-point k-mesh for the field's response in a reduced basis, 18-point k-mesh for the exact exchange in that response): 4.0 min on 16 vCPUs (AMD EPYC).", "Together these used 66 vCPU-minutes."]}}